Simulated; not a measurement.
{"formula": "Cu6GeMoS8", "space_group": "P6_3mc", "property": "lattice thermal conductivity", "of": {"temperature_K": 600}, "method": {"name": "the phonons' Boltzmann equation with three-phonon, four-phonon and isotope scattering, and wave-like tunnelling between branches, on forces from r²SCAN", "program": "The DFT code, phono3py 4.13 and FourPhonon 1.3, with our own scripts for the force constants", "known_error": "In our test of r²SCAN near 300 K on 7 crystals with such strongly damped phonons, it was typically a factor of 1.4 from the measured value, and mostly too low."}, "notes": ["The crystal is taken as perfectly ordered, and any mixing of its elements on one kind of site, as in a solid solution, would usually lower the conductivity, and greatly if their masses differ widely.", "The conductivity is a mean over directions, for the perfect lattice as it is at 0 K, whether or not that survives to this temperature.", "The force constants were fitted to the forces in 46 randomly displaced supercells, with Born charges found by perturbation theory with r²SCAN.", "The strongest bonds set the cubic forces' share, which says little of a loosely held atom.", "The carriers' medians are weighted by the heat that each mode carries, and that of the free path needn't be the product of the other two. These medians follow whichever modes still carry the heat, so more scattering can raise them.", "Branches are counted from the lowest at each wavevector.", "The phonons' mesh has 147 wavevectors, and a listed mode's share of the heat is that of all its equivalent wavevectors together. The modes nearest Γ also stand for the longer waves that the mesh misses, so their shares, and those of the lowest frequencies, depend on the mesh. The four-phonon rates are sampled at random, so the lifetime and share of a mode that is scattered mostly that way can be far off.", "Tunnelling between branches is in the conductivity, and is left out of the shares of the heat and of the medians.", "An element's sites are numbered in the order in which the structure lists them.", "Wavevectors q are in the reciprocal axes of the conventional cell.", "The remaining notes are on the crystal's structure and ground state.", "r²SCAN puts Cu's and Ag's filled d levels too high, so such a compound's gap is typically 0.6 to 1.1 eV too narrow, and can close."], "caution": "Some of these results are doubtful; see the notes after them.", "structure": {"cell": {"a": 7.507, "c": 12.339}, "sites": [["Cu", "6c", 0.1621, 0.8379, 0], ["Cu", "6c", 0.4975, 0.5025, 0.2497], ["Ge", "2a", 0, 0, 0.2476], ["Mo", "2b", "1/3", "2/3", 0.8767], ["S", "2a", 0, 0, 0.4295], ["S", "2b", "1/3", "2/3", 0.6942], ["S", "6c", 0.1641, 0.8359, 0.1856], ["S", "6c", 0.497, 0.503, 0.9367]], "relaxed_in": "r²SCAN", "starting_structure": "a guess, made by putting other elements into another crystal's structure, and relaxing or resizing it with learned potentials"}, "values": {"conductivity_W_per_m_K": 2.8, "conductivity_by_axis_W_per_m_K": {"a": 3.0, "b": 3.0, "c": 2.6}, "isotopically_pure_conductivity_W_per_m_K": 2.9, "conductivity_in_100_nm_grains_W_per_m_K": 1.7, "conductivity_by_axis_within_one_100_nm_grain_W_per_m_K": {"a": 1.8, "b": 1.8, "c": 1.5}, "frequency_below_which_heat_is_carried_in_100_nm_grains_cm-1": {"50%": 43, "90%": 64}, "percent_of_heat_by_the_lowest_three_branches_in_100_nm_grains": 68, "lattice_thermal_diffusivity_mm2_per_s": 1.3, "isochoric_heat_capacity_MJ_per_m3_K": 2.14, "heat_carriers": {"median_free_path_nm": 59, "median_speed_km_per_s": 2.2, "median_lifetime_ps": 26, "percent_of_heat_capacity_that_carries_half_the_heat": 0.44}, "frequency_below_which_heat_is_carried_cm-1": {"50%": 36, "90%": 55}, "percent_of_heat_by_frequency_cm-1": {"0 to 20": 13, "20 to 30": 11, "30 to 40": 34, "40 to 50": 18, "50 to 60": 16, "60 to 70": 4, "over 70": 3}, "percent_of_heat_by_branch": {"1": 30, "2": 29, "3": 15, "4": 8, "5": 13, "6": 1, "7 to 96": 5}, "modes_that_carry_the_most_heat": [{"branch": 3, "at": "q = (1/7, 0, 0)", "equivalent_wavevectors": 6, "frequency_cm-1": 34, "speed_km_per_s": 4.4, "lifetime_ps": 32, "percent_of_heat": 10.1}, {"branch": 1, "at": "q = (1/7, 0, 1/3)", "equivalent_wavevectors": 12, "frequency_cm-1": 27, "speed_km_per_s": 2.1, "lifetime_ps": 50, "percent_of_heat": 8.2}, {"branch": 5, "at": "q = (1/7, 0, 1/3)", "equivalent_wavevectors": 12, "frequency_cm-1": 52, "speed_km_per_s": 3.7, "lifetime_ps": 15, "percent_of_heat": 7.4}, {"branch": 2, "at": "q = (1/7, 0, 0)", "equivalent_wavevectors": 6, "frequency_cm-1": 18, "speed_km_per_s": 2.3, "lifetime_ps": 78, "percent_of_heat": 6.9}, {"branch": 2, "at": "q = (1/7, 0, 1/3)", "equivalent_wavevectors": 12, "frequency_cm-1": 31, "speed_km_per_s": 2.5, "lifetime_ps": 30, "percent_of_heat": 6.8}, {"branch": 1, "at": "q = (1/7, 0, 0)", "equivalent_wavevectors": 6, "frequency_cm-1": 18, "speed_km_per_s": 2.4, "lifetime_ps": 59, "percent_of_heat": 5.8}, {"branch": 5, "at": "q = (0, 0, 1/3)", "equivalent_wavevectors": 2, "frequency_cm-1": 45, "speed_km_per_s": 4.5, "lifetime_ps": 24, "percent_of_heat": 4.2}, {"branch": 2, "at": "q = (1/7, 1/7, 1/3)", "equivalent_wavevectors": 12, "frequency_cm-1": 39, "speed_km_per_s": 2.0, "lifetime_ps": 26, "percent_of_heat": 3.0}], "heat_capacity_weighted_anharmonic_linewidth_percent_of_frequency": 6.0, "that_linewidth_without_four_phonon_scattering_percent": 3.7, "cubic_forces_at_classical_thermal_displacements_percent_of_harmonic": 28, "four_phonon_percent_of_heat_carrying_phonons_scattering": 19, "tunnelling_percent_of_conductivity": 7}, "ground_state": {"method": "r²SCAN", "program": "dft", "energy_above_hull_meV_per_atom": 0, "magnetic_order": "none"}, "notes_on_the_results": {"notes": ["The conductivity would be 23% higher without four-phonon scattering, and unchanged in the relaxation-time approximation.", "Our own correction for the longest sound waves, which phono3py's mesh samples poorly, gives 20% of the conductivity.", "The grains' walls are taken to scatter every phonon. The conductivity in grains includes 0.19 W/(m K) of tunnelling, which was calculated again with the walls' scattering added to the modes' widths. The values by axis within one grain include tunnelling.", "Tunnelling isn't calculated again for the mean values without four-phonon scattering and with one isotope of each element, but is held at 0.19 W/(m K).", "By the fitted force constants, the lowest optical mode at Γ is 42 cm⁻¹, moving the atoms mostly perpendicular to c, with 54% of its kinetic energy on Cu (39% on Cu2 and 15% on Cu1), 29% on S (10% on S4) and 12% on Mo; and the lowest mode of the waves that double the cell, at A, is 29 cm⁻¹, moving the atoms mostly perpendicular to c, with 50% of its kinetic energy on Cu (27% on Cu2 and 23% on Cu1), 31% on S (11% on S4 and 11% on S3) and 12% on Mo. Under 40 cm⁻¹ the fit can be off by tens of cm⁻¹, and can hide a weak instability. A mode can be low because its atoms are heavy, so these shares needn't show which atom is held most loosely.", "At 600 K its phonons are strongly damped. Heat then also shifts their frequencies, which is left out, and can change the value by a third or more.", "A separate calculation of its harmonic spectrum, by frozen waves, found no imaginary mode at its own wavevectors."]}, "run_times": {"this_property": ["Drawing of randomly displaced supercells: 2 s on 4 vCPUs (Intel Xeon).", "r²SCAN single point, 50 runs: from 18 s (96 atoms, 6 k-points) to 2.1 min (160 atoms, 4 k-points) on 16 vCPUs, summing to 48 min.", "r²SCAN DFPT permittivity and Born charges with their ground state (32 atoms, 48 k-points, further k-points of its own for the field's response): 2.2 min on 16 vCPUs (Intel Xeon).", "phono3py and FourPhonon, phonon Boltzmann transport with three-phonon scattering and randomly sampled four-phonon processes, after a fit of force constants to given forces (32 atoms, 147 three-phonon q-points): 2.4 min on 16 vCPUs (AMD EPYC).", "Together these used 14 vCPU-hours."]}}